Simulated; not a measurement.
{"formula": "YRh2Ga5", "space_group": "Immm", "property": "plasma frequency and Fermi velocity", "method": {"name": "r²SCAN", "program": "The DFT code and BoltzTraP2 26.3.1", "known_error": "In our tests on 28 metals, its plasma frequencies missed the measured ones by 13% in the median and were mostly too high, most of all in the magnets Fe and FeSn, at 1.7 and 2.6 times the measured."}, "notes": ["BoltzTraP2 interpolated the bands from 268 irreducible k-points. The sums over the Fermi surface are at 300 K, without spin–orbit coupling. The plasma frequency is Drude's, unscreened. All electrons are taken to have one mean free path λ, which isn't calculated. Correlations that make electrons heavier are left out."], "structure": {"cell": {"a": 3.898, "b": 7.146, "c": 9.938}, "sites": [["Y", "2a", 0, 0, 0], ["Rh", "4j", 0.5, 0, 0.2581], ["Ga", "2d", 0.5, 0, 0.5], ["Ga", "8l", 0, 0.1959, 0.3547]], "relaxed_in": "r²SCAN", "starting_structure": "a calculated one from the Alexandria database"}, "values": {"plasma_frequency_eV": 4.67, "rms_fermi_velocity_1e5_m_per_s": 6.13, "resistivity_times_mean_free_path_1e-16_ohm_m2": 14.8, "lowest_plasma_frequency_eV": 4.0, "highest_plasma_frequency_eV": 5.1, "resistivity_times_mean_free_path_along_best_axis_1e-16_ohm_m2": 12.6, "resistivity_times_mean_free_path_along_worst_axis_1e-16_ohm_m2": 19.4}, "ground_state": {"method": "r²SCAN", "program": "dft", "energy_above_hull_meV_per_atom": 127, "magnetic_order": "none"}, "notes_on_the_results": {"notes": ["The plasma frequency is 5.10 eV along a, 4.84 along c and 4.00 along b, with a root mean square of 4.67. On their own k-mesh, these sums have 0.38 states per eV and atom at the Fermi level.", "The resistivity times λ is 12.6 × 10⁻¹⁶ Ω m² along a, 13.8 along c and 19.4 along b, with a harmonic mean of 14.8."]}, "run_times": {"this_property": ["r²SCAN single point with band energies (8 atoms, 320 k-points, bands at 98 k-points): 22 s on 4 vCPUs (Intel Xeon).", "r²SCAN single point with band energies, 2 runs (8 atoms, 320 k-points): 6 s (bands at 320 k-points) and 12 s (bands at 268 k-points) on 16 vCPUs.", "BoltzTraP2, band interpolation and Boltzmann transport, 2 runs (8 atoms, 5 bands): 6 s (98 irreducible k-points) and 7 s (268 irreducible k-points) on 4 vCPUs (AMD EPYC).", "Together these used 7.1 vCPU-minutes."]}}